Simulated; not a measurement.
{"formula": "Sr3BiP", "space_group": "P2_1/c", "property": "refractive index and optical absorption", "method": {"name": "r²SCAN+rVV10 by independent particles, moved to HSE06's gap, without excitons, local fields, phonons or spin–orbit coupling", "program": "dft", "known_error": "In our tests on 54 crystals with direct gaps over 1.2 eV, it missed the refractive index measured below the gap by 3% on average, while Abbe numbers were about a quarter too high, and absorption near the edge was often only half the measured."}, "notes": ["If p, d or f levels of Bi form a band edge, spin–orbit coupling mixes them, which can shrink the spread between polarisations.", "The onsets share the error of HSE06's gap. In our tests on 56 compounds of Tl, Pb or Bi, HSE06 without spin–orbit coupling missed the measured gap by 0.5 eV on average, and was usually too wide.", "The remaining notes are on the crystal's structure and ground state.", "Without spin–orbit coupling, the gap in r²SCAN+rVV10 of a compound of Pb, Bi or Po can be far wider than the real one, as it is in PbTe and Bi₂Te₃.", "With spin–orbit coupling a gap in r²SCAN+rVV10 is usually too narrow, so it needn't be nearer the real one than the gap without."], "caution": "Some of these results are doubtful; see the notes after them.", "structure": {"cell": {"a": 9.275, "b": 8.483, "c": 8.976, "beta": 99.44}, "sites": [["Sr", "4e", 0.0485, 0.0004, 0.2171], ["Sr", "4e", 0.2571, 0.6123, 0.078], ["Sr", "4e", 0.3673, 0.2044, 0.9795], ["Bi", "4e", 0.4104, 0.5657, 0.7637], ["P", "4e", 0.0597, 0.2178, 0.5089]], "relaxed_in": "r²SCAN+rVV10", "starting_structure": "a calculated one from the Alexandria database"}, "values": {"refractive_index_at_long_wavelengths": 3.01, "electronic_permittivity": 9.06, "refractive_index_at_589_nm": 3.38, "refractive_index_at_589_nm_by_polarisation": {"at 17° from c": 3.26, "along b": 3.16, "at 26° from a": 3.72}, "birefringence_at_long_wavelengths": 0.058, "birefringence_at_589_nm": 0.559, "abbe_number": null, "onset_of_direct_absorption_at_1_per_μm_eV": 1.27, "onset_above_band_gap_eV": 0.33, "onset_of_direct_absorption_at_10_per_μm_eV": 1.79, "direct_absorption_at_589_nm_per_μm": 27, "efficiency_of_an_ideal_solar_cell_0.5_μm_thick_by_direct_absorption_percent": 24.3}, "ground_state": {"method": "r²SCAN+rVV10", "program": "dft", "energy_above_hull_meV_per_atom": 62, "magnetic_order": "none"}, "notes_on_the_results": {"notes": ["Every transition is moved up by 0.15 eV, which makes the least direct gap 0.99 eV, as in HSE06. The band gap in HSE06 is 0.94 eV, and without phonons nothing is absorbed between the two.", "The transition across r²SCAN+rVV10's least direct gap, at Γ, is allowed: its Kane energy 2|p|²/m is 1.06 eV, as a mean over polarisations.", "Some polarisation reaches 1 per μm at 1.03 eV, and at 1.47 eV all of them do, a spread of 0.43 eV. The first polarisation lies along b and the last at 32° from a, 90° apart.", "Up to 8 eV, the mean ε₂, smoothed by 0.1 eV, has a peak of 9.7 at 2.8 eV.", "Light of 589 nm lies above the direct gap, so the index there is the real part of a complex one, which we haven't tested and which can change fast with the wavelength. The mean index doesn't rise from 656 nm to 486, where it is 3.92 and 3.34, so it has no Abbe number.", "Sunlight (AM1.5G) offers 51.3 mA/cm² above the band gap of 0.94 eV, of which a film 500 nm thick on a mirror, with no reflection at its front, absorbs 40.6. With only the radiative loss of a perfect absorber with that gap, a film's efficiency would be 24.3%.", "Spin–orbit coupling, which is left out, narrows the least direct gap by 0.22 eV, and may move the onsets by as much. A solar cell's efficiency could be far from this one.", "The remaining notes are on the crystal's structure and ground state.", "The crystal lies 62 meV per atom above another structure of this formula, one built by analogy with a form of Ca₃BiP, in space group Pnma."]}, "run_times": {"this_property": ["HSE06 single point with band energies (20 atoms, 3×3×3 k-mesh, bands at 9 k-points): 49 s on 32 vCPUs (Intel Xeon).", "r²SCAN+rVV10 single point with independent-particle optics (20 atoms, 54 k-points, 279 bands, k·p interpolation between the k-points): 39 s on 16 vCPUs (AMD EPYC).", "r²SCAN+rVV10 single point with independent-particle optics (20 atoms, 54 k-points, 1 k-point for the optics, 94 empty bands): 23 s on 16 vCPUs (AMD EPYC).", "Together these used 43 vCPU-minutes."]}}